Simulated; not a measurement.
{"formula": "MnRuPdGa", "space_group": "F-43m", "property": "Bader charges", "method": {"name": "r²SCAN, with Bader's analysis of the density", "program": "our DFT code", "known_error": "In our tests on over 100 crystals, our DFT code's and VASP's mean charges of an element differed by 0.01 e in the median, and by about 0.3 e at most, in perchlorates, where our DFT code's match a calculation with all the electrons."}, "notes": ["A Bader charge is not an oxidation state: in a salt it's usually smaller, and in an alloy it also counts how the atoms share the space.", "Our own script averages the atoms' charges, and gives any maximum of the density on a bond between two like atoms of a non-metal or metalloid to those atoms.", "Electrons between the atoms, as in an electride, count as an atom's unless the density has a maximum there.", "The remaining notes are on the crystal's structure and ground state.", "r²SCAN can give a metal moments that are too large, or that the real one lacks, and can choose the wrong order."], "caution": "The crystal's structure or ground state is in some doubt; see the notes after the results.", "values": {"mean_charges_e": {"Mn": 0.83, "Ru": -0.63, "Pd": -0.67, "Ga": 0.47}, "mean_basin_volumes_Å3": {"Mn": 10.3, "Ru": 17.2, "Pd": 16.5, "Ga": 11.8}}, "structure": {"cell": {"a": 6.064}, "sites": [["Mn", "4a", 0, 0, 0], ["Ru", "4c", 0.25, 0.25, 0.25], ["Pd", "4d", 0.75, 0.75, 0.75], ["Ga", "4b", 0.5, 0.5, 0.5]], "relaxed_in": "r²SCAN", "starting_structure": "a calculated one from the Alexandria database"}, "ground_state": {"method": "r²SCAN", "program": "our DFT code", "energy_above_hull_meV_per_atom": 43, "magnetic_order": "antiferromagnetic"}, "notes_on_the_results": {"notes": ["The remaining notes are on the crystal's structure and ground state.", "In its magnetic order, a distortion shifts atoms by up to 0.01 Å, which is averaged out in the structure that is given."]}, "run_times": {"this_property": ["Our DFT code, r²SCAN single point with Bader charges (8 atoms, 2,048 k-points, spin-polarised): 52 s on 16 vCPUs (AMD EPYC)."]}}